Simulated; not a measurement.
{"formula": "Cs3ScSe3", "space_group": "C2/m", "property": "effective masses", "method": {"name": "r²SCAN+rVV10 without spin–orbit coupling or phonons, as the bare bands' conductivity masses, averaged over each edge's carriers at 300 K", "program": "The DFT code and BoltzTraP2 26.3.1", "known_error": "We have no test on bands as narrow as its holes', whose masses depend strongly on the functional, and whose real carriers often hop as small polarons, while in our tests the electrons' masses of 12 semiconductors were 8% off HSE06's."}, "notes": ["A carrier's mass is the harmonic mean over directions.", "The distance to the next band is the least at one k-point, among the states within 0.1 eV of the edge.", "Coordinates of k are in the reciprocal axes of the conventional cell.", "The remaining notes are on the crystal's structure and ground state.", "The gap in r²SCAN+rVV10 is typically 20 to 30% too narrow, by our tests."], "values": {"electron_mass_mₑ": 2.2, "electron_masses_by_direction_mₑ": {"normal to the bc plane": 1.0, "along c": 3.7, "along b": 7.5}, "electron_density_of_states_mass_mₑ": 2.4, "effective_density_of_conduction_states_at_300_K_per_cm3": 9.6e+19, "conduction_bottom_at": "zone-boundary point k = (0, 1, 0)", "distance_to_the_next_conduction_band_eV": 0.43, "hole_mass_mₑ": 3.1, "hole_masses_by_direction_mₑ": {"at 5° from [10−1]": 1.9, "at 10° from [101]": 2.6, "along b": 18}, "hole_density_of_states_mass_mₑ": 3.6, "effective_density_of_valence_states_at_300_K_per_cm3": 1.7e+20, "valence_top_at": "zone-boundary point k = (0, 1, 0)", "distance_to_the_next_valence_band_eV": 0.04}, "structure": {"cell": {"a": 9.542, "b": 14.12, "c": 8.723, "beta": 103.28}, "sites": [["Cs", "4g", 0, 0.1738, 0], ["Cs", "4h", 0, 0.2638, 0.5], ["Cs", "4i", 0.3822, 0, 0.1409], ["Sc", "4i", 0.1642, 0, 0.6463], ["Se", "4i", 0.1058, 0, 0.339], ["Se", "8j", 0.2082, 0.3551, 0.223]], "relaxed_in": "r²SCAN+rVV10", "starting_structure": "a calculated one from the Open Quantum Materials Database"}, "ground_state": {"method": "r²SCAN+rVV10", "program": "dft", "energy_above_hull_meV_per_atom": 0, "magnetic_order": "none"}, "run_times": {"this_property": ["r²SCAN+rVV10 single point with band energies, 5 runs (14 atoms, 16 k-points): from 14 s (bands at 32 k-points) to 66 s (bands at 320 k-points) on 16 vCPUs (Intel Xeon), summing to 3.3 min.", "BoltzTraP2, band interpolation and Boltzmann transport (14 atoms, 6 bands, 406 irreducible k-points): 4 s on 4 vCPUs (AMD EPYC).", "Together these used 53 vCPU-minutes."]}}